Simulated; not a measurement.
{"formula": "Na4U3ZrN8", "space_group": "R-3m", "property": "magnetic ground state among collinear orders", "method": {"name": "r²SCAN", "program": "dft", "known_error": "On compounds of Ce, Yb and the actinides in our tests, it told rightly whether a magnet has a net moment or is an antiferromagnet in 29 of 41, and gave moments to 30 of 43 that have no magnetic order. Its competing phases and elements may have used any of our builds. Put on one zero, their energies agreed within 0.13 meV per atom in nine of ten, but about one magnetic run in fifty ended in another state."}, "notes": ["The moments are spins alone, and a site's is that within a sphere whose radius is about 0.4 of its atom's shortest bond.", "The values with spin–orbit coupling rest on a further run, with no atom moved and the spins started along c. All the others leave it out. A small change in an actinide's spin doesn't show that the coupling matters little.", "A partly filled 5f shell has several states in r²SCAN, and a calculation can end in one that is up to 0.1 eV per atom above the lowest, with another gap and another ranking of the magnetic orders. In our tests against measurement, r²SCAN bound U₂N₃ too strongly, by 0.12 to 0.15 eV per atom, though it had UN's formation energy right.", "The moments on uranium are the spins alone, without the orbital moment, which opposes the spin and is usually as large or larger. The real moments on uranium, and their order, may be quite different, or they may vanish.", "The fillings of the 5f orbitals in these states weren't compared, so some of the difference between them may not be a coupling of the spins.", "r²SCAN puts the filled 5f levels of uranium too high and the empty ones too low, so the real gap may be much wider than r²SCAN's.", "The ground state's two gaps alone don't show whether spin–orbit coupling has inverted the bands.", "With spin–orbit coupling a gap in r²SCAN is usually too narrow, unless the bands are inverted, so it needn't be nearer the real one than the gap without."], "caution": "Some of these results are doubtful; see the notes after them.", "structure": {"cell": {"a": 6.886, "c": 16.895}, "sites": [["Na", "3a", 0, 0, 0], ["Na", "9e", 0.5, 0, 0], ["U", "9d", 0.5, 0, 0.5], ["Zr", "3b", 0, 0, 0.5], ["N", "6c", 0, 0, 0.2291], ["N", "18h", 0.1649, 0.8351, 0.1049]], "relaxed_in": "r²SCAN", "starting_structure": "a calculated one from the Alexandria database"}, "values": {"magnetic_order": "antiferromagnetic", "kind_of_order_is_decided_in_this_method": true, "net_moment_μB_per_formula_unit": 0.0, "site_moments_μB": {"U": [0.87, -0.87, 0.0]}, "with_spin_orbit": {"sizes_of_spin_moments_μB": {"U": {"from": 0.0, "to": 0.75}}}, "without_it_on_the_same_k_points": {"sizes_of_spin_moments_μB": {"U": {"from": 0.0, "to": 0.87}}}, "list_of_orders": [{"order": "parallel spins", "energy_meV_per_magnetic_atom": 0}, {"order": "spins opposed in none of the U–U pairs at 3.44 Å and half at 5.97 Å", "energy_meV_per_magnetic_atom": 1.1}, {"order": "spins opposed in 1/3 of the U–U pairs at 3.44 Å and half at 5.97 Å", "energy_meV_per_magnetic_atom": 7.5}, {"order": "spins opposed in 2/3 of the U–U pairs at 3.44 Å and half at 5.97 Å", "energy_meV_per_magnetic_atom": 7.7}]}, "ground_state": {"method": "r²SCAN", "program": "dft", "energy_above_hull_meV_per_atom": 6}, "notes_on_the_results": {"notes": ["By their coarse meshes of k-points, the list's energies can be several meV off.", "Spins are opposed in all of the U–U pairs at 3.44 Å.", "This is the lowest state found from eight collinear starts. The list's distances and energies, per magnetic atom, are from rougher runs with fewer k-points, on the structure relaxed from parallel spins. The order that ends lowest has all at 3.44 Å and half at 5.97 Å opposed. With the two compared states relaxed and with the full k-points, this state lies 34 meV per magnetic atom below parallel spins. The list leaves out further states, from +9.0 up. In the list, the states at 0, +1.1 and +7.5 are metals. The atoms that count as magnetic here are 2/3 of the U.", "In its magnetic order, a distortion strains the crystal by up to 0.3% and shifts atoms by up to 0.05 Å, which is averaged out in the structure that is given. Before that averaging, 1/3 of U has 6 N (4 at 2.20 and 2 at 2.22 Å) and 2/3 has 6 N (2 at 2.24 and 4 at 2.27 Å)."]}}